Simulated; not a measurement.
{"formula": "Zr5In2Ge2", "space_group": "Cmce", "property": "electric field gradients and quadrupole couplings", "method": {"name": "r²SCAN", "program": "dft", "known_error": "In our tests on 74 crystals, 83 quadrupole couplings of various elements lay typically 10% from the measured ones, and within 25% four times in five, though small ones can be far off."}, "notes": ["The gradients are for atoms at rest. Vzz is the tensor's principal value of largest size. A coupling is the size of eQVzz/h, for the isotope's tabulated quadrupole moment Q (Stone, IAEA, INDC(NDS)-0833, 2021). A site's number counts its element's sites in the structure's order.", "Spin–orbit coupling is left out, which can move the gradients at and beside In. In our tests it moved some heavy elements' by next to nothing, and Bi's in Bi₂Se₃ by over half."], "caution": "Some of these results are doubtful; see the notes after them.", "values": {"sites": {"Zr1": {"Vzz_1e21_V_per_m2": -1.11, "asymmetry": 0.42, "isotope": "91Zr", "quadrupole_coupling_size_MHz": 4.71, "highest_NQR_line_MHz": 1.37}, "Zr2": {"Vzz_1e21_V_per_m2": 5.74, "asymmetry": 0.45, "isotope": "91Zr", "quadrupole_coupling_size_MHz": 24.4, "highest_NQR_line_MHz": 7.07}, "In": {"Vzz_1e21_V_per_m2": 13.8, "asymmetry": 0.13, "Vzz_axis": "at 88° to its shortest bond (to Zr)", "isotope": "115In", "quadrupole_coupling_size_MHz": 258, "highest_NQR_line_MHz": 43.0}, "Ge": {"Vzz_1e21_V_per_m2": 6.24, "asymmetry": 0.11, "isotope": "73Ge", "quadrupole_coupling_size_MHz": 29.6, "highest_NQR_line_MHz": 4.92}}}, "structure": {"cell": {"a": 14.421, "b": 7.339, "c": 7.292}, "sites": [["Zr", "4a", 0, 0, 0], ["Zr", "16g", 0.1234, 0.1762, 0.3254], ["In", "8d", 0.2163, 0, 0], ["Ge", "8f", 0, 0.1274, 0.6282]], "relaxed_in": "r²SCAN", "starting_structure": "a calculated one from the Alexandria database"}, "ground_state": {"method": "r²SCAN", "program": "dft", "energy_above_hull_meV_per_atom": 86, "magnetic_order": "none"}, "notes_on_the_results": {"notes": ["Among the atoms of In, Vzz lies along 2 different directions.", "By Löwdin's projections, In's p orbital along the axis of Vzz holds 0.73 electrons, and the two across it 0.89 each on average. These counts move charge from anions to cations, so they compare only between sites with like neighbours, and to about 0.03 electron. In our tests an imbalance of under 0.2 electron followed the gradient poorly.", "At Zr1, Zr2 and Ge, a coarser mesh of k-points may change the gradient by up to a quarter, or by 0.04 × 10²¹ V/m² where it is small."]}, "run_times": {"this_property": ["r²SCAN single point with electric field gradients, 2 runs (18 atoms): 21 s (256 k-points) and 44 s (560 k-points) on 16 vCPUs (Intel Xeon).", "r²SCAN single point (18 atoms, 256 k-points): 48 s on 16 vCPUs (Intel Xeon).", "Together these used 30 vCPU-minutes."]}}